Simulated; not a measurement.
{"formula": "FrU(PO4)2", "space_group": "P-3m1", "property": "magnetic ground state among collinear orders", "method": {"name": "r²SCAN+U (U = 1 eV on uranium)", "program": "dft", "known_error": "On oxides and halides of Ce and uranium we have tested it on only two measured magnets, which are too few to give its error."}, "notes": ["The moments are spins alone, and a site's is that within a sphere whose radius is about 0.4 of its atom's shortest bond.", "The values with spin–orbit coupling rest on a further run, with no atom moved and the spins started along c. All the others leave it out. A small change in an actinide's spin doesn't show that the coupling matters little.", "Nearly all the compounds of Fr from which the hull is built are copies of like elements' compounds, so a missing competing phase is likelier than usual.", "The moments on uranium are the spins alone, without the orbital moment, which opposes the spin and is usually as large or larger. The real moments on uranium, and their order, may be quite different, or they may vanish.", "In our tests on UO₂, CeO₂ and CeF₃, the gap in r²SCAN+U was about 1 to 3 eV too narrow (against the measured gaps in Chen and Kaltsoyannis, J. Phys. Chem. C 126, 11426, 2022; Lukens et al., Chemical Science, 2023; and Itoh et al., Journal of Luminescence, 2009).", "With spin–orbit coupling a gap in r²SCAN+U is usually too narrow, so it needn't be nearer the real one than the gap without."], "caution": "Some of these results are doubtful; see the notes after them.", "values": {"magnetic_order": "ferromagnetic", "kind_of_order_is_decided_in_this_method": false, "net_moment_μB_per_formula_unit": 1.0, "magnetisation_T": 0.05, "site_moments_μB": {"U": 0.89}, "with_spin_orbit": {"sizes_of_spin_moments_μB": {"U": 0.82}, "net_spin_moment_μB_per_formula_unit": 0.93}, "without_it_on_the_same_k_points": {"sizes_of_spin_moments_μB": {"U": 0.89}, "net_spin_moment_μB_per_formula_unit": 1.0}, "list_of_orders": [{"order": "spins opposed in 2/3 of the U–U pairs at 5.49 Å and none at 8.99 Å", "energy_meV_per_magnetic_atom": -0.2}, {"order": "spins opposed in 2/3 of the U–U pairs at 5.49 Å and all at 8.99 Å", "energy_meV_per_magnetic_atom": -0.2}, {"order": "spins opposed in none of the U–U pairs at 5.49 Å and all at 8.99 Å", "energy_meV_per_magnetic_atom": 0.0}, {"order": "parallel spins", "energy_meV_per_magnetic_atom": 0}]}, "structure": {"cell": {"a": 5.486, "c": 8.988}, "sites": [["Fr", "1a", 0, 0, 0], ["U", "1b", 0, 0, 0.5], ["P", "2d", "1/3", "2/3", 0.2919], ["O", "2d", "1/3", "2/3", 0.1274], ["O", "6i", 0.182, 0.818, 0.3598]], "relaxed_in": "r²SCAN+U (U = 1 eV on uranium)", "starting_structure": "a guess, made by putting other elements into another crystal's structure, with its cell estimated from like compounds, by learned potentials and a fit to DFT's volumes"}, "ground_state": {"method": "r²SCAN+U", "program": "dft", "energy_above_hull_meV_per_atom": 0}, "notes_on_the_results": {"notes": ["By their coarse meshes of k-points, the list's energies can be several meV off.", "The lowest orders that were compared lie within 1 meV per magnetic atom of each other, so in this method the crystal would order only below about 10 K, if at all, unless other pairs of spins couple more strongly.", "The magnetic order is undecided, since the lowest states are too close to rank with confidence. One of them has opposed spins and no net moment, and the values are for another.", "No state is clearly lower than this one, of those found from five collinear starts. The list's distances and energies, per U, are from rougher runs with fewer k-points, on the structure relaxed from parallel spins. With the full k-points, and relaxed only where that promised a gain, the best other state lies 0.2 meV per U lower. That is so slight that parallel spins are shown by convention. The gap depends on the order: in r²SCAN+U and on the same k-points, another state, with opposed spins and no net moment, has a gap that is 0.06 eV wider. The list leaves out the state without moments, which lies at +904.", "The electrons with a U may settle in several states, and this is the lowest that a search found in this cell."]}}